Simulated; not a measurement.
{"formula": "Zr4Co2N", "space_group": "Fd-3m", "property": "electric field gradients and quadrupole couplings", "method": {"name": "r²SCAN", "program": "dft", "known_error": "In our tests on 74 crystals, none a known magnet or with a U, 83 quadrupole couplings lay typically 10% from the measured ones, but small ones can be far off, and in four salts with nearly degenerate d orbitals Fe's Mössbauer splittings were mostly 1.6 to 3 times too large."}, "notes": ["The gradients are for atoms at rest. Vzz is the tensor's principal value of largest size. A coupling is the size of eQVzz/h, for the isotope's tabulated quadrupole moment Q (Stone, IAEA, INDC(NDS)-0833, 2021). A site's number counts its element's sites in the structure's order.", "The gradients are those of the magnetic state, whose order, uneven filling of the orbitals or slight distortion can give a site a gradient or an asymmetry that the structure's symmetry forbids. Where it makes a site's atoms differ, the largest is given. An NQR line leaves out the hyperfine field of that order, which would split it.", "The remaining notes are on the crystal's structure and ground state.", "r²SCAN can give a metal moments that are too large, or that the real one lacks, and can choose the wrong order."], "caution": "Some of these results are doubtful; see the notes after them.", "values": {"sites": {"Zr1": {"Vzz_1e21_V_per_m2": -0.48, "asymmetry": 0.0, "isotope": "91Zr", "quadrupole_coupling_size_MHz": 2.03, "highest_NQR_line_MHz": 0.608}, "Zr2": {"Vzz_1e21_V_per_m2": -7.06, "asymmetry": 0.6, "isotope": "91Zr", "quadrupole_coupling_size_MHz": 30.1, "highest_NQR_line_MHz": 8.5}, "Co": {"Vzz_1e21_V_per_m2": 2.45, "asymmetry": 0.0, "Vzz_axis": "along ⟨111⟩", "isotope": "59Co", "quadrupole_coupling_size_MHz": 24.9, "highest_NQR_line_MHz": 5.34}, "N": {"Vzz_1e21_V_per_m2": 0.18, "asymmetry": 0.0, "isotope": "14N", "quadrupole_coupling_size_MHz": 0.09, "highest_NQR_line_MHz": 0.068}}}, "structure": {"origin_choice": 2, "cell": {"a": 12.167}, "sites": [["Zr", "16c", 0, 0, 0], ["Zr", "48f", 0.4396, 0.125, 0.125], ["Co", "32e", 0.2096, 0.2096, 0.2096], ["N", "16d", 0.5, 0.5, 0.5]], "relaxed_in": "r²SCAN", "starting_structure": "a calculated one from the Materials Project"}, "ground_state": {"method": "r²SCAN", "program": "dft", "energy_above_hull_meV_per_atom": 55, "magnetic_order": "antiferromagnetic"}, "notes_on_the_results": {"notes": ["Among the atoms of Co, Vzz lies along 4 different directions.", "By Löwdin's projections, Co's d orbitals hold 7.79 electrons, and dxy + dx²−y² − (dxz + dyz)/2 − dz² is +0.08, with z along the axis of Vzz. These counts move charge from anions to cations, so they compare only between sites with like neighbours, and to about 0.03 electron. A positive imbalance makes Vzz more positive, but uneven p orbitals, which aren't counted, often outweigh it.", "At Zr1, Zr2 and N, a coarser mesh of k-points may change the gradient by up to a quarter, or by 0.04 × 10²¹ V/m² where it is small."]}, "run_times": {"this_property": ["r²SCAN single point with electric field gradients, 2 runs (28 atoms, spin-polarised): 60 s (5×5×5 k-mesh) and 78 s (6×6×6 k-mesh) on 16 vCPUs (AMD EPYC).", "r²SCAN single point (28 atoms, 6×6×6 k-mesh, spin-polarised): 85 s on 16 vCPUs (AMD EPYC).", "Together these used 59 vCPU-minutes."]}}